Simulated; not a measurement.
{"formula": "La2FeRh3As4", "space_group": "P-4m2", "property": "relaxed structure and formation energy", "method": {"name": "r²SCAN", "program": "dft", "known_error": "On magnetic metals in our tests, it missed measured formation enthalpies by 0.08 eV per atom and volumes by 2% on average. Its competing phases and elements may have used any of our builds. Put on one zero, their energies agreed within 0.13 meV per atom in nine of ten, but about one magnetic run in fifty ended in another state."}, "notes": ["A learned potential took the relaxation's first steps, and DFT finished it. No distortion of lower symmetry was looked for, except any that an order of spins or orbitals brings, so the crystal may be unstable against one.", "The hull is built from a list of measured and predicted phases of these elements, in the same method. Most of those were relaxed by a learned potential and then loosely by DFT, which in a few left the potential's cell as it was.", "In our tests the cohesive energies of 22 transition metals missed by 0.4 eV per atom on average, and a compound carries its elements' errors in proportion.", "The states at the Fermi level are averaged over about 0.1 eV.", "A label such as Rh1 counts that element's sites, in the structure's order.", "Our list of phases has no other structure of this formula, so none was compared.", "r²SCAN puts the magnetic metals Cr, Fe and Co too low in energy beside many of their compounds, so one that has been made can seem unstable, most of all where that element is among its competing phases. In our tests, the formation energies of CoSb, Co₂P, Zr₂Co, HfCo₂, FeGe, FeSi and Cr₃Si lay about 0.1 to 0.2 eV per atom above measured ones, but those of Pt's alloys with Cr or Fe (CrPt₃, FePt, FePt₃ and Fe₃Pt) lay about as far below.", "r²SCAN can give a metal moments that are too large, or that the real one lacks, and can choose the wrong order."], "values": {"formation_energy_eV_per_atom": -0.964, "energy_above_hull_meV_per_atom": 53, "cohesive_energy_eV_per_atom": 5.0, "band_gap_eV": 0.0, "states_at_fermi_level_per_eV_per_atom": 0.42, "unenhanced_sommerfeld_coefficient_mJ_per_K2_per_mol_of_atoms": 0.98, "density_g_per_cm3": 8.39, "volume_Å3_per_atom": 18.65, "magnetic_order": "antiferromagnetic", "kind_of_order_is_decided_in_this_method": true, "net_moment_μB_per_formula_unit": 0.0, "dimensions_of_bonding": 3, "is_polar": false, "nearest_neighbours_Å": {"Rh–As": 2.45, "Fe–As": 2.52, "La–As": 3.23}, "neighbours": {"La": "8 As (4 at 3.23 and 4 at 3.33 Å), 7 Rh (4 at 3.32, 2 at 3.34 and 1 at 3.52 Å) and 2 Fe at 3.34 Å [1 more As at 3.81 Å]", "Fe": "4 As at 2.52 Å, 4 Rh at 3.08 Å and 4 La at 3.34 Å [FeAs₄ tetrahedron, angles 105 to 119°]", "Rh1": "4 As at 2.52 Å, 4 Fe at 3.08 Å and 4 La at 3.34 Å [RhAs₄ tetrahedron, angles 105 to 119°]", "Rh2": "5 As (4 at 2.45 and 1 at 2.51 Å) and 5 La (4 at 3.32 and 1 at 3.52 Å) [distorted RhAs₅ square pyramid]", "As1 and As2": "4 Rh at 2.45 Å and 4 La at 3.23 Å", "As3": "3 Rh (1 at 2.51 and 2 at 2.52 Å), 2 Fe at 2.52 Å and 4 La at 3.33 Å"}, "shortest_distances_of_other_pairs_Å": {"Rh–Rh": 3.82}, "lowest_mixture_of_other_formulas": [{"formula": "LaRh2As2", "space_group": "P4/nmm", "share_of_atoms": 0.556, "formation_energy_eV_per_atom": -1.066, "structure_is_from": "the Materials Project"}, {"formula": "LaAs", "space_group": "Fm-3m", "share_of_atoms": 0.178, "formation_energy_eV_per_atom": -1.838, "structure_is_from": "the Materials Project"}, {"formula": "RhAs2", "space_group": "P2_1/c", "share_of_atoms": 0.133, "formation_energy_eV_per_atom": -0.568, "structure_is_from": "the Materials Project"}, {"formula": "Fe3Rh", "space_group": "P4/mmm", "share_of_atoms": 0.133, "formation_energy_eV_per_atom": -0.165, "structure_is_from": "Alexandria"}], "energy_above_that_mixture_meV_per_atom": 53}, "structure": {"cell": {"a": 4.354, "c": 9.838}, "sites": [["La", "2g", 0, 0.5, 0.2575], ["Fe", "1a", 0, 0, 0], ["Rh", "1b", 0.5, 0.5, 0], ["Rh", "2g", 0, 0.5, 0.6151], ["As", "1c", 0.5, 0.5, 0.5], ["As", "1d", 0, 0, 0.5], ["As", "2g", 0, 0.5, 0.8703]], "relaxed_in": "r²SCAN", "before_relaxation": {"source": "a calculated one from the Alexandria database", "space_group": "P-4m2", "cell": {"a": 4.346, "c": 9.926}, "sites": [["La", "2g", 0, 0.5, 0.2527], ["Fe", "1a", 0, 0, 0], ["Rh", "1b", 0.5, 0.5, 0], ["Rh", "2g", 0, 0.5, 0.621], ["As", "1c", 0.5, 0.5, 0.5], ["As", "1d", 0, 0, 0.5], ["As", "2g", 0, 0.5, 0.8726]]}}, "notes_on_the_results": {"notes": ["Through its 8 As, La shares faces with 4 La and 5 Rh, edges with 4 La, 2 Fe and 2 Rh, and corners with 4 La, 4 Fe and 8 Rh. Through its 4 As, Fe shares edges with 4 La and 4 Rh, and corners with 8 La, 4 Fe (Fe–As–Fe 119°) and 4 Rh. Through its 4 As, Rh1 shares edges with 4 La and 4 Fe, and corners with 8 La and 8 Rh (Rh–As–Rh 119 to 120°). Through its 5 As, Rh2 shares faces with 5 La, edges with 4 Rh, and corners with 4 La, 2 Fe and 6 Rh (Rh–As–Rh 120 to 125°).", "The formation energy is relative to double hcp La, ferromagnetic bcc Fe, fcc Rh and black As (not its usual form)."]}, "run_times": {"relaxation_and_ground_state": ["The learned potential PET-OMat, first guess at the structure, which DFT may not use (10 atoms): 13 s on 4 vCPUs (AMD EPYC).", "r²SCAN single point, 4 runs (10 atoms): from 14 s (256 k-points, light settings) to 32 s (324 k-points, spin-polarised, light settings) on 4 vCPUs (AMD EPYC), summing to 97 s.", "r²SCAN single point, 9 runs (spin-polarised): from 19 s (20 atoms, 128 k-points, light settings) to 1.7 min (40 atoms, 128 k-points) on 16 vCPUs, summing to 6.0 min.", "r²SCAN relaxation, 3 runs (spin-polarised): from 34 s (20 atoms, 100 k-points, 4 steps) to 97 s (40 atoms, 49 k-points, 4 steps) on 16 vCPUs (AMD EPYC), summing to 2.9 min.", "r²SCAN single point with band energies (20 atoms, 256 k-points, bands at 72 k-points, spin-polarised): 77 s on 16 vCPUs (AMD EPYC).", "Together these used 2.8 vCPU-hours."]}}